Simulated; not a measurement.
{"formula": "Ni6Rh2Zn", "space_group": "C2/m", "property": "magnetic ground state among collinear orders", "method": {"name": "r²SCAN", "program": "dft", "known_error": "On metals of V to Ni other than oxides and halides in our tests, it told rightly whether a magnet has a net moment or is an antiferromagnet in 82 of 96, made strong magnets' net moments 14% too large on average, and gave moments to 13 of 22 that have no magnetic order. Its competing phases and elements may have used any of our builds. Put on one zero, their energies agreed within 0.13 meV per atom in nine of ten, but about one magnetic run in fifty ended in another state."}, "notes": ["The moments are spins alone, and a site's is that within a sphere whose radius is about 0.4 of its atom's shortest bond.", "A label such as Ni1 counts that element's sites, in the structure's order.", "Moments that are too large can reverse the polarisation's sign, as they do in iron.", "In our tests r²SCAN made most magnetic metals' net moments too large, a few by over half. A weak moment can be several times too large, and even a large one may not be real."], "caution": "Some of these results are doubtful; see the notes after them.", "structure": {"cell": {"a": 8.056, "b": 3.583, "c": 7.657, "beta": 108.72}, "sites": [["Ni", "4i", 0.0024, 0, 0.3397], ["Ni", "4i", 0.3353, 0, 0.1127], ["Ni", "4i", 0.3372, 0, 0.4451], ["Rh", "4i", 0.3276, 0, 0.7711], ["Zn", "2a", 0, 0, 0]], "relaxed_in": "r²SCAN", "starting_structure": "a calculated one from the Alexandria database"}, "values": {"magnetic_order": "ferromagnetic", "kind_of_order_is_decided_in_this_method": true, "net_moment_μB_per_formula_unit": 5.82, "magnetisation_T": 0.65, "site_moments_μB": {"Ni1": 0.81, "Ni2": 0.77, "Ni3": 0.86, "Rh": 0.71, "Zn": -0.03}, "spin_polarisation_at_fermi_level_percent": -59, "list_of_orders": [{"order": "parallel spins", "energy_meV_per_magnetic_atom": 0}, {"order": "spins opposed in none of the Ni1–Ni1 pairs at 2.47 Å, none of the Ni1–Ni3 pairs at 2.50 Å, none at 2.55 Å and all of the Ni2–Ni2 pairs at 2.56 Å", "energy_meV_per_magnetic_atom": 27}, {"order": "spins opposed in all of the Ni1–Ni1 pairs at 2.47 Å, all of the Ni1–Ni3 pairs at 2.50 Å, none at 2.55 Å and none of the Ni2–Ni2 pairs at 2.56 Å", "energy_meV_per_magnetic_atom": 52}]}, "ground_state": {"method": "r²SCAN", "program": "dft", "energy_above_hull_meV_per_atom": 41}, "notes_on_the_results": {"notes": ["By their coarse meshes of k-points, the list's energies can be several meV off.", "The polarisation is averaged over about 0.1 eV, and is negative since it favours the minority spin.", "This is the lowest state found from 40 collinear starts. The list's distances and energies, per Ni or Rh atom, are from rougher runs with fewer k-points, on the structure relaxed from parallel spins. With the two compared states relaxed and with the full k-points, the best other state lies 27 meV per Ni or Rh atom higher. The list leaves out further states, from +64 up.", "The ground state leaves out spin–orbit coupling, which is strong on Rh, and can change or remove the moments, and with them the order and any gap."]}}